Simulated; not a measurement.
{"formula": "FeZr2S4", "space_group": "Cm", "property": "dielectric response", "method": {"name": "r²SCAN finite displacements for the vibrations and the Born charges, by forces and Berry phases, and PBEsol+U (U = 3.5 eV on Fe) perturbation theory for the electronic permittivity, at 0 K, in its magnetic order and averaged over that order's domains", "program": "dft", "known_error": "In our tests on magnetic insulators, nearly all with a U, PBEsol's electronic permittivity on its own structures was typically 17% above the measured one (17 crystals, whose mean errors ran from 5 to 40%), and in CrN, where it stood in as it does here, both permittivities were about 35% above those of one measured film."}, "notes": ["The indices and the reflectance, at normal incidence, hold well below the gap and above the vibrations, and the polarisability is by Clausius and Mossotti's relation. A single permittivity is a mean over directions, and the single index and the reflectance follow from the mean electronic permittivity. The principal indices are listed lowest first, and the birefringence is their spread.", "Tensors have x along a and y in the plane of a and b, and a Born tensor is that of the atom at its site's listed position, with a row for each direction of the field. An element's sites are numbered in the structure's order.", "The listed frequencies are harmonic, at Γ and transverse, with each degenerate set given once. Stability away from Γ wasn't calculated.", "The static permittivity is for a cell that keeps its shape, so it leaves out any part from a piezoelectric strain.", "The remaining notes are on the crystal's structure and ground state.", "r²SCAN's large moments can open a gap in a chalcogenide or pnictide of Fe, Co or Ni that is really a metal, as FeSe is, though a real gap may also be over twice as wide.", "r²SCAN can choose the wrong magnetic order, or give one to a crystal that really has none.", "r²SCAN puts the magnetic metals Cr, Fe and Co too low in energy beside many of their compounds, so this crystal's energy above the hull may be too high."], "caution": "Some of these results are doubtful; see the notes after them.", "values": {"static_permittivity": 32.3, "electronic_permittivity": 23.4, "ionic_permittivity": 8.97, "refractive_index": 4.83, "principal_refractive_indices": [3.758, 5.179, 5.398], "birefringence": 1.64, "reflectance_below_the_gap": 0.432, "electronic_polarisability_Å3_per_formula_unit": 29.4, "static_permittivity_tensor": [[21.1, 0, -10.4], [0, 40.2, 0], [-10.4, 0, 35.7]], "electronic_permittivity_tensor": [[16.4, 0, -4.9], [0, 29.1, 0], [-4.9, 0, 24.5]], "born_charges_e": [{"site": "Fe", "mean": -0.2, "tensor": [[1.48, 0, 1.05], [0, -1.96, 0], [1.17, 0, -0.11]]}, {"site": "Zr1", "mean": 5.36, "tensor": [[3.58, 0, -3.02], [0, 5.79, 0], [-2.42, 0, 6.7]]}, {"site": "Zr2", "mean": 2.62, "tensor": [[0.85, 0, 0.1], [0, 5.01, 0], [-0.42, 0, 2.01]]}, {"site": "S1", "mean": -2.08, "tensor": [[-1.02, 0, 0.9], [0, -2.04, 0], [0.5, 0, -3.19]]}, {"site": "S2", "mean": -2.11, "tensor": [[-1.16, 0, 0.37], [0, -3.26, 0], [0.45, 0, -1.92]]}, {"site": "S3", "mean": -1.34, "tensor": [[-1.22, 0, 0.45], [0, -1.71, 0], [1.0, 0, -1.08]]}, {"site": "S4", "mean": -2.25, "tensor": [[-2.5, 0, 0.14], [0, -1.83, 0], [-0.29, 0, -2.42]]}], "infrared_active_frequencies_cm-1": [114, 114, 144, 154, 171, 214, 219, 233, 233, 252, 266, 283, 292, 315, 327, 355, 367, 391], "permittivity_that_each_adds": [0.57, 0.03, 2.15, 1.04, 0.23, 1.71, 0.06, 1.45, 0.26, 0.61, 0.04, 0.03, 0.04, 0.23, 0.03, 0.33, 0.12, 0.03], "other_optical_frequencies_cm-1": [], "highest_polar_longitudinal_frequency_cm-1": 392}, "structure": {"cell": {"a": 13.494, "b": 3.693, "c": 6.325, "beta": 117.74}, "sites": [["Fe", "2a", 0, 0, 0], ["Zr", "2a", 0.1819, 0, 0.859], ["Zr", "2a", 0.6765, 0, 0.3302], ["S", "2a", 0.0573, 0, 0.3978], ["S", "2a", 0.3055, 0, 0.3041], ["S", "2a", 0.5501, 0, 0.8729], ["S", "2a", 0.8042, 0, 0.804]], "relaxed_in": "r²SCAN", "starting_structure": "a calculated one from the Materials Project"}, "ground_state": {"method": "r²SCAN", "program": "dft", "energy_above_hull_meV_per_atom": 25, "magnetic_order": "antiferromagnetic"}, "notes_on_the_results": {"notes": ["Perturbation theory here doesn't take r²SCAN with spin, so the electronic permittivity is PBEsol+U's, on the same structure. HSE06 gave no electronic permittivity. The response to a field didn't converge with the k-points of our usual mesh, and no finer one was run. So PBEsol stood in for HSE06, with a U of 3.5 eV on Fe. In our tests PBEsol+U's value was 8 to 34% above HSE06's in seven magnets, and 81% in one with a narrow gap, so it doesn't compare well with another crystal's in HSE06.", "Of the 8.97 that the ions add to the mean permittivity, 2.15 comes from the vibration at 144 cm⁻¹ (kinetic energy 63% Zr, 25% S and 12% Fe), 1.71 from that at 214 cm⁻¹ (72% S and 28% Zr) and 1.45 from that at 233 cm⁻¹ (65% S, 23% Zr and 12% Fe). The lowest vibration that adds 0.1 or more is at 114 cm⁻¹ (77% Zr and 15% S), and adds 0.57. The polar vibrations' mean frequency, weighted by what each adds and taken over inverse squares, is 176 cm⁻¹.", "The lowest optical vibration's kinetic energy is 77% Zr and 15% S, and the highest one's 77% S and 21% Fe.", "With so narrow a gap the electronic permittivity can be far off.", "Whether it has a gap depends on its magnetic state, since it is a metal in at least one other that was tried.", "For comparison, the crystal was relaxed again and calculated wholly in PBEsol, with a U of 3.5 eV on Fe. Its volume there is 2.6% smaller. Its gap on the k-mesh is then 0.22 eV. That gives a mean electronic permittivity of 23.41 and a static one of 32.4, with the lowest vibration at 115 cm⁻¹. That relaxation, and any run in PBEsol with phonons or Berry phases, count in this record's times, but not in its values.", "A separate calculation in HSE06, on the structure that is given, and free to go on to a finer k-mesh, gave a mean electronic permittivity of 16.57. HSE06 was usually the nearer to measurement in our tests on magnets, so this record's electronic permittivity and indices may be too high by more than its known error says. But with so narrow a gap HSE06's can be far off too.", "The remaining notes are on the crystal's structure and ground state.", "Learned potentials relaxed some other structures of this formula and put them higher, and DFT didn't calculate them, so one may still be lower.", "A non-collinear magnetic order, of which none was calculated, is likely to be lower."]}, "run_times": {"this_property": ["r²SCAN finite-difference Γ-point phonons with their ground state (14 atoms, 180 k-points, spin-polarised): 18 min on 16 vCPUs (AMD EPYC).", "r²SCAN single point with Berry-phase polarisation, 43 runs (14 atoms, 180 k-points, spin-polarised): 27 to 57 s each on 16 vCPUs, summing to 30 min.", "HSE06 single point (14 atoms, 36 k-points, spin-polarised): 47 s on 16 vCPUs (AMD EPYC).", "HSE06 DFPT permittivity and Born charges with their ground state (14 atoms, 36 k-points, 6×6×6 k-mesh for the field's response in a reduced basis, 2×2×2 k-mesh for the exact exchange in that response, spin-polarised): 1.8 h on 32 vCPUs (AMD EPYC).", "PBEsol+U single point, 16 runs (14 atoms, spin-polarised): from 10 s (3×3×3 k-mesh, light settings) to 40 s (48 k-points) on 4 vCPUs (AMD EPYC), summing to 6.1 min.", "PBEsol+U single point, 3 runs (14 atoms, spin-polarised): from 25 s to 33 s (both of those: 180 k-points) on 16 vCPUs (AMD EPYC), summing to 90 s.", "PBEsol+U search for the lowest filling of the orbitals, 3 runs (14 atoms, 12 k-points, spin-polarised, light settings): 7 to 26 s each on 4 vCPUs (AMD EPYC), summing to 41 s.", "PBEsol+U single point with band energies, 6 runs (14 atoms, 180 k-points, spin-polarised): from 32 s (bands at 15 k-points) to 85 s (bands at 260 k-points) on 16 vCPUs, summing to 4.7 min.", "PBEsol+U DFPT permittivity and Born charges with their ground state (14 atoms, 180 k-points, 6×6×6 k-mesh for the density and further k-points of its own for the field's response, spin-polarised): 8.9 min on 16 vCPUs (AMD EPYC).", "PBEsol+U relaxation (14 atoms, 72 k-points, spin-polarised, 6 steps): 30 s on 16 vCPUs (AMD EPYC).", "PBEsol+U DFPT Γ-point phonons, permittivity and Born charges with their ground state (14 atoms, 180 k-points, further k-points of its own for the field's response, spin-polarised): 9.3 min on 16 vCPUs (AMD EPYC).", "Together these used 78 vCPU-hours."]}}